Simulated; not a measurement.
{"formula": "Ca2Au3Ga", "space_group": "Cm", "property": "optical response and colour of a metal", "method": {"name": "r²SCAN", "program": "our DFT code", "known_error": "In our tests on 21 metals, its reflectance near 633 nm missed the measured one by 4 percentage points in the median, but by 19 to 28 in copper, TiN and AuAl₂, and in an earlier test by 38 in VN."}, "notes": ["The spectrum is that of independent particles, without local fields or spin–orbit coupling. The free electrons' damping isn't calculated, but taken as 0.1 eV. The transitions between bands are smeared by 0.1 eV, and their lifetimes, which would smooth peaks and dips, are left out.", "A reflectance is a flat surface's at normal incidence, and the colour is that of its mirror reflection in daylight. They and ε are means over polarisations. The film is free-standing and has that mean ε, and the sunlight is AM1.5G. The sphere is far smaller than the wavelength, and a value for a range is a mean over photon energy. The dip is the lowest clear local minimum from 390 to 750 nm, and its place is only rough.", "r²SCAN puts the filled d bands of Au too high, so any transitions from them begin too low, in a true metal by some tenths of an eV.", "The lowest plasmon is taken as the first energy at which ε₁ rises through zero with an ε₂ under 2, or under 5 if that zero is sharp. The strongest peak of energy loss can lie far higher. Over 8 eV ε₁ often grazes zero, so the plasmon can be many eV wide, and another zero could have counted. Its energy hasn't been tested against measurement."], "values": {"unscreened_plasma_energy_of_free_electrons_eV": 4.2, "least_unscreened_plasma_energy_over_polarisations_eV": 3.34, "polarisation_of_plasmon_and_onset": "in the direction in which the crystal conducts best", "lowest_plasmon_eV": 9.05, "interband_onset_eV": null, "reflectance_percent": {"450 nm": 56, "550 nm": 49, "633 nm": 54, "650 nm": 54}, "permittivity_at_633_nm": {"ε1": -4.9, "ε2": 12}, "dip_in_reflectance": {"wavelength_nm": 560, "reflectance_percent": 49}, "interband_ε2": {"0.5 eV": 92, "0.75 eV": 53, "1 eV": 34, "1.25 eV": 22, "1.5 eV": 16, "2 eV": 12, "3 eV": 7.6, "5 eV": 5.6}, "plasmonic_quality_−ε1/ε2_at_633_nm": 0.41, "colour_CIELAB": {"L*": 77, "a*": 3, "b*": -5, "C*": 6}, "sunlight_absorbed_by_an_opaque_piece_percent": 36, "daylight_through_a_10_nm_film_percent": 34, "width_of_hyperbolic_range_eV": 0.0, "absorption_of_a_small_sphere_in_water_um2_per_um3": {"400 to 700 nm": 23, "700 to 1350 nm": 6.9}, "mean_interband_ε2_from_800_to_2500_nm": 40}, "structure": {"cell": {"a": 10.627, "b": 4.567, "c": 7.194, "beta": 131.55}, "sites": [["Ca", "2a", 0, 0, 0], ["Ca", "2a", 0.0962, 0, 0.6052], ["Au", "2a", 0.3694, 0, 0.5753], ["Au", "2a", 0.411, 0, 0.1948], ["Au", "2a", 0.7079, 0, 0.0166], ["Ga", "2a", 0.7224, 0, 0.4043]], "relaxed_in": "r²SCAN", "starting_structure": "a guess, made by putting other elements into another crystal's structure, and relaxing or resizing it with learned potentials"}, "ground_state": {"method": "r²SCAN", "program": "our DFT code", "energy_above_hull_meV_per_atom": 2, "magnetic_order": "none"}, "notes_on_the_results": {"notes": ["The free electrons' plasma energy is 4.20 eV (5.0 along b, 4.1 at 4° from c and 3.3 nearly perpendicular to the bc plane). The plasmon is given for light polarised in the direction in which the crystal conducts best. That polarisation's ε₁ first rises through zero at 3.58 eV, but with an ε₂ of 5.8 that is too damped to count as a plasmon. The lowest zero that is sharp, or has little loss, is the plasmon at 9.05 eV.", "For light polarised in the direction in which the crystal conducts best, the ε₂ of the transitions between bands is already over 1 at 0.3 eV, the lowest energy that is looked at, so no onset is given. A clear window, in which it stays under 1 just above the plasmon, is looked for only where the plasmon lies under 5 eV.", "At 633 nm, by axis, ε is −11 + 13i nearly perpendicular to the bc plane, −3.8 + 15i along b and −0.21 + 8.3i at 5° from c. Depending on the polarisation, the reflectance runs from 40 to 67%, a contrast of 27 points.", "The absorption of a small sphere of it in water has no strong, clear peak between 0.5 and 5 eV, but rises to 74 μm² per μm³ by 5 eV. The sphere's plasmon needs ε₁ near −3.5 and a small ε₂.", "From 3.93 eV to 4.93 eV, ε₁ is negative for one polarisation and positive for another, and that is the widest of several such stretches. But to count as hyperbolic it has to be larger in size than ε₂ in both, and no such range is 0.05 eV wide. Within that stretch it comes nearest at 4.26 eV, where ε is −0.64 + 4.7i nearly perpendicular to the bc plane and 0.72 + 5.5i at 6° from c.", "The remaining notes are on the crystal's structure and ground state.", "An estimate puts this formula's other structure higher. It rests on a stored DFT result in VASP's r²SCAN, shifted by a fit to the scale of our DFT code's r²SCAN. Only the shift depends on a structure that a learned potential relaxed."]}, "run_times": {"this_property": ["Our DFT code, r²SCAN single point with independent-particle optics (6 atoms, 480 k-points, 240-point k-mesh for the optics, 94 bands, k·p interpolation between the k-points): 1.7 min on 4 vCPUs (AMD EPYC)."]}}